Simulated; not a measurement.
{"formula": "SrNi2As2", "space_group": "I4/mmm", "property": "plasma frequency and Fermi velocity", "method": {"name": "r²SCAN", "program": "The DFT code and BoltzTraP2 26.3.1", "known_error": "In our tests on 28 metals, its plasma frequencies missed the measured ones by 13% in the median and were mostly too high, most of all in the magnets Fe and FeSn, at 1.7 and 2.6 times the measured."}, "notes": ["BoltzTraP2 interpolated the bands from 210 irreducible k-points. The sums over the Fermi surface are at 300 K, without spin–orbit coupling. The plasma frequency is Drude's, unscreened. All electrons are taken to have one mean free path λ, which isn't calculated. Correlations that make electrons heavier are left out."], "structure": {"cell": {"a": 4.083, "c": 10.945}, "sites": [["Sr", "2a", 0, 0, 0], ["Ni", "4d", 0, 0.5, 0.25], ["As", "4e", 0, 0, 0.3544]], "relaxed_in": "r²SCAN", "starting_structure": "a calculated one from the Materials Project"}, "values": {"plasma_frequency_eV": 4.46, "rms_fermi_velocity_1e5_m_per_s": 4.64, "resistivity_times_mean_free_path_1e-16_ohm_m2": 12.0, "lowest_plasma_frequency_eV": 3.15, "highest_plasma_frequency_eV": 4.98, "resistivity_times_mean_free_path_along_best_axis_1e-16_ohm_m2": 9.81, "resistivity_times_mean_free_path_along_worst_axis_1e-16_ohm_m2": 22.1}, "ground_state": {"method": "r²SCAN", "program": "dft", "energy_above_hull_meV_per_atom": 0, "magnetic_order": "none"}, "notes_on_the_results": {"notes": ["The plasma frequency is 4.98 eV in the ab plane and 3.15 along c, with a root mean square of 4.46.", "The resistivity times λ is 9.81 × 10⁻¹⁶ Ω m² in the ab plane and 22.1 along c, with a harmonic mean of 12.0."]}, "run_times": {"this_property": ["r²SCAN single point with band energies, 3 runs (5 atoms, 512 k-points): from 13 s (bands at 89 k-points) to 17 s (bands at 320 k-points) on 4 vCPUs (AMD EPYC), summing to 44 s.", "BoltzTraP2, band interpolation and Boltzmann transport, 2 runs (5 atoms): 6 s (4 bands, 89 irreducible k-points) and 6 s (5 bands, 210 irreducible k-points) on 4 vCPUs (AMD EPYC).", "Together these used 3.7 vCPU-minutes."]}}